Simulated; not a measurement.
{"formula": "Cd3TeS2", "space_group": "Fdd2", "property": "point defect", "of": {"defect": "interstitial Te"}, "method": {"name": "r²SCAN+rVV10 supercell at one k-point, searched from several starting structures in PBEsol, corrected for its size, and set against HSE06's band edges", "program": "VASP 6.6.1, with our DFT code for the band edges and the permittivity, and pydefect 0.10.1 for the correction"}, "notes": ["Charges from +2 to −2 were calculated, in a supercell of 72 atoms whose images lie 12.1 Å apart. There, at one mean-value k-point, away from Γ, VASP relaxed 22 defect structures with PBEsol, and then, with r²SCAN+rVV10, the best at each charge that the defect held. A relaxation stops, often at its first step in the second functional, once it is predicted to gain under 4 meV more in the first or 8 meV in the second, and that gain is counted. One that runs out of steps may have up to 50 meV left. The size correction (after Kumagai and Oba) uses a static permittivity of 9.8 to 9.9 by axis.", "The remaining notes are on the crystal's structure and ground state.", "Without spin–orbit coupling, a narrow gap in r²SCAN+rVV10 of a compound of Sb, Te, Hg or Tl can be too wide as well as too narrow."], "caution": "Some of these results are doubtful; see the notes after them.", "values": {"host_band_gap_eV": 1.67, "stable_charges": [2, 1, 0], "transition_levels": [{"charges": "+2/+1", "above_valence_band_eV": 0.26, "below_conduction_band_eV": 1.42}, {"charges": "+1/0", "above_valence_band_eV": 0.53, "below_conduction_band_eV": 1.14}], "formation_energy_with_fermi_level_at_valence_band_top_eV": {"+2": 1.09, "+1": 1.34, "0": 1.88}, "formation_energy_with_fermi_level_in_mid_gap_eV": 1.88, "growth_for_these_energies": {"favours_the_defect": "most", "chemical_potentials_from_elements_at_0_K_eV": {"Te": 0.0}, "in_equilibrium_with": ["the phases into which the crystal would decompose, in its place", "elemental Te"]}, "opposite_growth": {"chemical_potentials_from_elements_at_0_K_eV": {"Te": -1.03}, "in_equilibrium_with": ["the phases into which the crystal would decompose, in its place", "elemental Cd", "solid CdTe from the Materials Project"], "adds_to_formation_energy_eV": 1.03}, "unpaired_electrons": {"+2": 0, "+1": 1, "0": 0}, "capture_of_a_carrier": {"charge_before": 1, "captures": "electron", "zero_phonon_line_eV": 1.14, "relaxation_energy_eV": 0.36, "mean_phonon_energy_meV": 19, "huang_rhys_factor": 19.0, "classical_barrier_to_nonradiative_capture_eV": 0.41, "emission_peak_if_radiative_eV": 0.78, "emission_width_at_300_K_eV": 0.33}}, "structure": {"cell": {"a": 8.579, "b": 25.74, "c": 12.114}, "sites": [["Cd", "16b", 0.0005, 0.2406, 0], ["Cd", "16b", 0.0184, 0.4186, 0.5164], ["Cd", "16b", 0.0182, 0.0783, 0.511], ["Te", "16b", 0.0017, 0.3295, 0.1331], ["S", "8a", 0, 0, 0.1355], ["S", "8a", 0, 0, 0.6361], ["S", "16b", 0.0006, 0.164, 0.1334]], "relaxed_in": "r²SCAN+rVV10", "starting_structure": "a calculated one from the Alexandria database"}, "ground_state": {"method": "r²SCAN+rVV10", "program": "our DFT code", "energy_above_hull_meV_per_atom": 23, "magnetic_order": "none"}, "notes_on_the_results": {"notes": ["Aligned by the mean electrostatic potential, HSE06's valence-band top lies 0.28 eV below r²SCAN+rVV10's, and its conduction-band bottom 0.23 eV above r²SCAN+rVV10's, whose gap is 1.17 eV with the supercell's settings. These values leave out spin–orbit coupling, which narrows the ground state's gap by 0.10 eV. Unless it is said below, a deep level stays put while those edges move, so its depth changes by that edge's shift.", "At a charge of 0, it has 1 S at 2.40 Å and 2 Cd at 2.72 to 2.81 Å, and one S atom has moved 1.4 Å away from it. At a charge of +1, with one unpaired electron and 48% of the atoms' spin on one Te, it has 1 S at 2.36 Å and 1 Cd at 2.84 Å, and one S atom has moved 1.4 Å away from it. At a charge of +2, it has 1 S at 2.37 Å and 1 Te at 2.82 Å, and one S atom has moved 1.4 Å away from it.", "These energies put the crystal 23 meV per atom above its competing phases of other formulas, which is within the functional's error, so it is taken as level with them, which narrows the chemical potentials' range or fixes them.", "At a charge of +1 the defect can capture an electron from the conduction-band bottom, which frees 1.14 eV. The atoms then move, by 6.3 amu^½ Å in mass-weighted distance, and give 0.36 eV to phonons, so the emission peaks at 0.78 eV. Of that relaxation, 0.08 eV is the correction for the cell's size, mostly for the ions' polarisation beyond it. The motion and its forces are only those within the cell. By the forces that set off that motion, the phonons' mean energy is 19 meV, and so the Huang–Rhys factor is 19. That makes the band 0.20 eV wide at half its height in the cold, and 0.33 eV at 300 K. The two states' parabolas cross 0.41 eV up, which is the classical barrier to capture without light. Any error in HSE06's gap passes into these energies. Stiff modes rule the phonons' mean energy, so the Huang–Rhys factor is a lower bound. In our tests in GaN, this method's emission peaks were 0.15 to 0.9 eV too low.", "That near the valence-band top, and at so high a charge, (+2/+1) may not lie in the gap at all, given the error of the correction for the cell's size.", "With the Fermi level at the valence-band top, the formation energy is 5.67 eV at a charge of −1 and 7.97 eV at −2. By these runs those charges are never stable, and in a larger cell the defect may not keep them.", "The level (+2/+1) lies inside r²SCAN's own valence band, and would leave the gap if it moved with that edge to HSE06's. Each charge's spin was chosen at a k-point that splits degenerate levels, and in PBEsol unless another came close there, so a higher one may be the true one. Only its likeliest places were calculated, so a lower one may have been missed. Only the nearest neighbours are listed, so longer bonds may be left out."], "on_the_method": {"known_error": "This sort of defect wasn't checked systematically, but donors' levels deeper than 0.1 eV were 0.4 eV from measured ones on average, and anion vacancies' 0.6 eV; formation energies were 0.5 eV off for Schottky and Frenkel pairs, nearly all in halides, and a like calculation of neutral oxygen vacancies was 0.8 eV off."}}, "run_times": {"this_property": ["Our DFT code, r²SCAN single point (24 atoms, 15 k-points): 34 s on 4 vCPUs (AMD EPYC).", "Our DFT code, r²SCAN single point (24 atoms, 75 k-points): 25 s on 16 vCPUs (AMD EPYC).", "Our DFT code, r²SCAN single point with band energies (24 atoms, 15 k-points, bands at 33 k-points): 31 s on 16 vCPUs (AMD EPYC).", "Our DFT code, r²SCAN single point with band energies (24 atoms, 15 k-points, bands at 4 k-points): 37 s on 4 vCPUs (AMD EPYC).", "Our DFT code, HSE06 single point (24 atoms, 32 k-points): 5.4 min on 32 vCPUs (AMD EPYC).", "Our DFT code, r²SCAN single point with band energies (24 atoms, 32 k-points, bands at 4 k-points): 42 s on 4 vCPUs (AMD EPYC).", "Our DFT code, r²SCAN DFPT Γ-point phonons, permittivity and Born charges with their ground state (24 atoms, 48 k-points, further k-points of its own for the field's response): 7.0 min on 16 vCPUs (AMD EPYC).", "pydefect, finite-size charge corrections, 19 runs: 2 s each on 4 vCPUs (Intel Xeon), summing to 38 s.", "Its runs, timed or not, include those on the perfect crystal, and any on an element, but not those behind its hull of competing phases."]}}